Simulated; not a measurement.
{"formula": "Cs2CdPdF6", "space_group": "I4/mmm", "property": "effective masses", "method": {"name": "r²SCAN without spin–orbit coupling or phonons, as the bare bands' conductivity masses, averaged over each edge's carriers at 300 K", "program": "The DFT code and BoltzTraP2 26.3.1"}, "notes": ["A carrier's mass is the harmonic mean over directions.", "The distance to the next band is the least at one k-point, among the states within 0.1 eV of the edge.", "Coordinates of k are in the reciprocal axes of the conventional cell.", "The remaining notes are on the crystal's structure and ground state.", "In our tests on compounds of Rh, Ir, Pd, Pt or Au with oxygen or a halogen, the gap in r²SCAN was typically 30 to 50% narrower than HSE06's, which may itself be too wide."], "caution": "Some of these results are doubtful; see the notes after them.", "structure": {"cell": {"a": 6.051, "c": 10.178}, "sites": [["Cs", "4d", 0, 0.5, 0.25], ["Cd", "2a", 0, 0, 0], ["Pd", "2b", 0, 0, 0.5], ["F", "4e", 0, 0, 0.2063], ["F", "8h", 0.2678, 0.2678, 0]], "relaxed_in": "r²SCAN", "starting_structure": "a calculated one from the Alexandria database"}, "values": {"electron_mass_mₑ": 3.0, "electron_masses_by_direction_mₑ": {"in the ab plane": 2.1, "along c": 22}, "electron_density_of_states_mass_mₑ": 4.8, "effective_density_of_conduction_states_at_300_K_per_cm3": 2.7e+20, "conduction_bottom_at": "zone-boundary point k = (0.5, 0.5, 0.5)", "distance_to_the_next_conduction_band_eV": 3.69, "hole_mass_mₑ": 3.6, "hole_masses_by_direction_mₑ": {"in the ab plane": 7.1, "along c": 1.8}, "hole_density_of_states_mass_mₑ": 4.1, "effective_density_of_valence_states_at_300_K_per_cm3": 2e+20, "valence_top_at": "Γ", "distance_to_the_next_valence_band_eV": 0.43}, "ground_state": {"method": "r²SCAN", "program": "dft", "energy_above_hull_meV_per_atom": 42, "magnetic_order": "none"}, "notes_on_the_results": {"notes": ["The gap of these bands, 1.51 eV, is well under HSE06's with spin–orbit coupling, 3.22, so their edges may be other states than the real ones, or have other shapes."], "on_the_method": {"known_error": "We have no test on bands as narrow as its holes', whose masses depend strongly on the functional, and whose real carriers often hop as small polarons."}}, "run_times": {"this_property": ["r²SCAN single point with band energies (10 atoms, 75 k-points, bands at 38 k-points): 13 s on 4 vCPUs (Intel Xeon).", "r²SCAN single point with band energies, 3 runs (10 atoms, 75 k-points): from 12 s (bands at 177 k-points) to 21 s (bands at 320 k-points) on 16 vCPUs (Intel Xeon), summing to 47 s.", "BoltzTraP2, band interpolation and Boltzmann transport (10 atoms, 2 bands, 175 irreducible k-points): 3 s on 4 vCPUs (AMD EPYC).", "Together these used 14 vCPU-minutes."]}}